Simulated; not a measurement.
{"material": "amorphous Al₀.₅Sn₀.₅O₁.₀₇N₀.₄₆ on Si", "family": "amorphous insulators on silicon, germanium and other cubic channels", "design": {"channel": "Si", "host": "Al", "guest": "Sn", "share": 0.5, "nitrogen": 0.3}, "what": "one cell of amorphous Al₀.₅Sn₀.₅O₁.₀₇N₀.₄₆", "formula": "Al24Sn24N22O51", "method": "Quenched from the melt with the learned potential PET-MAD, which also gave the vibrations, and relaxed with its cell in r²SCAN (our DFT code). The gap with vibrations is from one snapshot, so its difference from the gap at rest is noisy. A gap is at Γ. It passes over one filled level for every 20 anions, and up to as many empty ones that are spread over fewer than ten atoms. The optical permittivity is from r²SCAN in VASP.", "check_against_measurements": {"summary": "This method failed its check, against internal photoemission from one group on 12 channels and photoemission from seven groups on silicon. Between channels, a change in the insulator's conduction edge over the channel's valence edge was 0.68 eV off (root mean square), where 0.5 was allowed and predicting no change gives 0.70. A change of insulator was 0.69 eV off for electrons, against 0.64, and 0.87 for holes, against 0.92. Without silica, both were about twice as far off as predicting no change. Against internal photoemission, the conduction edges of insulators other than silica lay 0.5 eV too low on silicon, on average, and 0.5 eV too high on germanium. Barriers for holes were 0.7 eV too high on average, and Al₂O₃'s and HfO₂'s on silicon 0.9 to 2.3 eV too high. Nine of the alloy channels weren't compared, SiGe among them. The channel's gap, which the barrier for electrons subtracts, is unchecked, as are the density, the permittivity and the bonds.", "properties": {}}, "caveats": ["By our own rule, a cell is partly crystallised if its cations' strongest Bragg peak is over half a perfect crystal's. Glassy ones have 0.15 to 0.4 of it, and some lie between.", "The hybrid's gaps of these glasses can miss those of real films by about 2 eV either way. Silica's is 9.9 eV against a measured 8.9 (Afanas'ev and Stesmans, 2000)."], "quench_ps": 14.4, "partly_crystallised": false, "density_g_cm3": 4.946, "optical_permittivity_zz": 11.448, "gap_ev": {"r2scan": 2.379, "hse06": 3.193, "dielectric_dependent_pbe0": 2.661, "dielectric_dependent_pbe0_with_vibrations": 2.625}, "cations": {"Al": {"anions_around": 4.417, "median_bond_angstrom": 1.81}, "Sn": {"anions_around": 5.083, "median_bond_angstrom": 2.105}}, "largest_force_left_ev_angstrom": 0.05, "structure_from_learned_potential": {"lattice_angstrom": [[11.576, 0.0, 0.0], [0.0, 11.576, 0.0], [0.0, 0.0, 11.576]], "sites_fractional": [["Al", 0.5406, 0.5476, 0.5224], ["Al", 0.5036, 0.4484, 0.322], ["N", 0.4466, 0.9702, 0.882], ["Al", 0.2874, 0.9555, 0.83], ["N", 0.5582, 0.9384, 0.1078], ["N", 0.9578, 0.2732, 0.1799], ["N", 0.0346, 0.0002, 0.5663], ["Sn", 0.1194, 0.4706, 0.0703], ["Sn", 0.2184, 0.9848, 0.1164], ["O", 0.4267, 0.5462, 0.4177], ["Sn", 0.9693, 0.34, 0.5711], ["N", 0.9697, 0.7818, 0.3943], ["Al", 0.586, 0.3664, 0.0853], ["N", 0.4013, 0.113, 0.6287], ["N", 0.7746, 0.9288, 0.5077], ["O", 0.517, 0.3071, 0.3853], ["Al", 0.0818, 0.2901, 0.278], ["Sn", 0.4703, 0.8611, 0.2483], ["O", 0.356, 0.4162, 0.2639], ["Sn", 0.7983, 0.737, 0.3053], ["O", 0.571, 0.4807, 0.1879], ["O", 0.311, 0.9311, 0.4638], ["O", 0.0613, 0.0492, 0.0715], ["O", 0.521, 0.6871, 0.5834], ["Sn", 0.3215, 0.4651, 0.6626], ["Sn", 0.4832, 0.0948, 0.0224], ["N", 0.9514, 0.5065, 0.523], ["O", 0.6974, 0.529, 0.6132], ["Al", 0.8279, 0.2053, 0.2792], ["O", 0.8077, 0.1209, 0.1506], ["O", 0.6265, 0.5024, 0.4054], ["Al", 0.7608, 0.8679, 0.7992], ["Al", 0.0416, 0.1045, 0.4415], ["O", 0.1265, 0.8315, 0.1874], ["O", 0.2253, 0.8748, 0.9641], ["Al", 0.2612, 0.0577, 0.3547], ["O", 0.3073, 0.1239, 0.0428], ["N", 0.3424, 0.9883, 0.2352], ["Sn", 0.7752, 0.1389, 0.8557], ["Sn", 0.6622, 0.3602, 0.6653], ["O", 0.101, 0.0108, 0.3265], ["O", 0.1382, 0.6713, 0.8277], ["O", 0.4524, 0.731, 0.8395], ["Al", 0.549, 0.7034, 0.7295], ["N", 0.8711, 0.0321, 0.9557], ["Al", 0.6061, 0.6242, 0.1502], ["O", 0.1177, 0.4316, 0.2382], ["Sn", 0.2016, 0.9708, 0.5871], ["O", 0.7885, 0.3302, 0.5482], ["O", 0.774, 0.424, 0.801], ["N", 0.2584, 0.3286, 0.7487], ["N", 0.8797, 0.5714, 0.2977], ["O", 0.1443, 0.0391, 0.8349], ["Sn", 0.7442, 0.9701, 0.0832], ["N", 0.9913, 0.2306, 0.6995], ["Al", 0.1927, 0.7124, 0.6905], ["O", 0.7533, 0.6129, 0.1081], ["O", 0.6985, 0.0014, 0.7701], ["O", 0.522, 0.6616, 0.0306], ["Al", 0.7471, 0.5713, 0.7518], ["Al", 0.8405, 0.395, 0.9365], ["Al", 0.5447, 0.1792, 0.3068], ["Sn", 0.8512, 0.686, 0.9911], ["O", 0.4343, 0.1143, 0.4018], ["Sn", 0.8628, 0.4368, 0.1768], ["Al", 0.4486, 0.9891, 0.5015], ["O", 0.8676, 0.6366, 0.8162], ["O", 0.6179, 0.737, 0.2496], ["O", 0.688, 0.7667, 0.709], ["O", 0.4633, 0.204, 0.878], ["N", 0.9981, 0.7821, 0.9534], ["O", 0.0343, 0.2651, 0.423], ["O", 0.3697, 0.5138, 0.8287], ["N", 0.245, 0.3593, 0.0252], ["O", 0.3685, 0.7347, 0.2025], ["N", 0.9442, 0.5008, 0.0185], ["O", 0.2489, 0.8519, 0.7159], ["N", 0.1925, 0.6234, 0.3476], ["O", 0.9056, 0.861, 0.7497], ["Sn", 0.6417, 0.8194, 0.5324], ["Sn", 0.1561, 0.1913, 0.728], ["N", 0.5054, 0.2321, 0.151], ["Sn", 0.9327, 0.8617, 0.5565], ["Sn", 0.5375, 0.8277, 0.9622], ["Sn", 0.531, 0.0657, 0.7504], ["O", 0.6552, 0.1038, 0.9779], ["O", 0.2053, 0.1298, 0.4838], ["Sn", 0.0313, 0.6121, 0.402], ["Sn", 0.3976, 0.2623, 0.5129], ["O", 0.2738, 0.3912, 0.4963], ["O", 0.6594, 0.2069, 0.7404], ["O", 0.1836, 0.6355, 0.078], ["O", 0.7359, 0.3804, 0.0518], ["O", 0.7794, 0.3504, 0.3088], ["O", 0.5291, 0.9318, 0.6217], ["O", 0.5378, 0.8994, 0.4049], ["O", 0.2119, 0.2013, 0.266], ["O", 0.8901, 0.2524, 0.9361], ["Al", 0.0154, 0.8897, 0.2807], ["Al", 0.1514, 0.7353, 0.9674], ["O", 0.6797, 0.1157, 0.3288], ["N", 0.7256, 0.8215, 0.9516], ["Sn", 0.3242, 0.2768, 0.1597], ["N", 0.2999, 0.0772, 0.697], ["Al", 0.9885, 0.729, 0.7857], ["O", 0.505, 0.4249, 0.9705], ["Al", 0.932, 0.1593, 0.0653], ["Al", 0.7801, 0.0047, 0.3706], ["Sn", 0.7896, 0.4869, 0.442], ["Al", 0.2222, 0.7087, 0.2188], ["N", 0.4928, 0.4045, 0.6099], ["N", 0.8367, 0.9008, 0.2359], ["O", 0.0465, 0.7369, 0.64], ["O", 0.266, 0.6131, 0.6115], ["O", 0.742, 0.6911, 0.4625], ["Al", 0.2867, 0.5, 0.3769], ["Sn", 0.36, 0.3435, 0.8925], ["O", 0.8951, 0.105, 0.3785], ["Sn", 0.0186, 0.957, 0.9219], ["Al", 0.4883, 0.5711, 0.9085], ["O", 0.6079, 0.5842, 0.8109]]}, "structure_after_r2scan": {"lattice_angstrom": [[11.239, -0.037, -0.228], [-0.037, 11.65, 0.207], [-0.228, 0.207, 11.858]], "sites_fractional": [["Al", 0.5141, 0.5524, 0.5131], ["Al", 0.5073, 0.4443, 0.325], ["N", 0.4514, 0.9769, 0.8715], ["Al", 0.2901, 0.9544, 0.8289], ["N", 0.5573, 0.9388, 0.0974], ["N", 0.9564, 0.2742, 0.1871], ["N", 0.0383, 0.0016, 0.5645], ["Sn", 0.1135, 0.4692, 0.0868], ["Sn", 0.2275, 0.9766, 0.1112], ["O", 0.4141, 0.5407, 0.3991], ["Sn", 0.9599, 0.328, 0.5715], ["N", 0.9807, 0.7754, 0.3935], ["Al", 0.5791, 0.3746, 0.095], ["N", 0.4001, 0.1222, 0.6368], ["N", 0.7835, 0.9226, 0.5001], ["O", 0.515, 0.3025, 0.392], ["Al", 0.0829, 0.284, 0.2879], ["Sn", 0.4783, 0.8642, 0.2416], ["O", 0.3606, 0.4047, 0.2547], ["Sn", 0.7988, 0.7304, 0.2967], ["O", 0.5743, 0.4871, 0.1957], ["O", 0.3114, 0.9287, 0.4663], ["O", 0.0662, 0.0455, 0.074], ["O", 0.5216, 0.686, 0.5811], ["Sn", 0.3068, 0.4577, 0.6547], ["Sn", 0.49, 0.1062, 0.0107], ["N", 0.9681, 0.5013, 0.5348], ["O", 0.7128, 0.5365, 0.6299], ["Al", 0.8181, 0.1941, 0.2663], ["O", 0.8102, 0.1174, 0.14], ["O", 0.6227, 0.5032, 0.4219], ["Al", 0.7663, 0.8746, 0.796], ["Al", 0.0389, 0.0983, 0.436], ["O", 0.1284, 0.8307, 0.1873], ["O", 0.2431, 0.8689, 0.9677], ["Al", 0.2619, 0.052, 0.3503], ["O", 0.3103, 0.1194, 0.0416], ["N", 0.3449, 0.9848, 0.2396], ["Sn", 0.8186, 0.1545, 0.8182], ["Sn", 0.6506, 0.3689, 0.6637], ["O", 0.1014, 0.0049, 0.3315], ["O", 0.1441, 0.6796, 0.8336], ["O", 0.4545, 0.732, 0.8304], ["Al", 0.553, 0.6996, 0.7268], ["N", 0.8766, 0.0465, 0.9495], ["Al", 0.5969, 0.6309, 0.1528], ["O", 0.1323, 0.4242, 0.2566], ["Sn", 0.2115, 0.9775, 0.5873], ["O", 0.778, 0.342, 0.5471], ["O", 0.7764, 0.4174, 0.8144], ["N", 0.2241, 0.3407, 0.7565], ["N", 0.8736, 0.5598, 0.3139], ["O", 0.1457, 0.0311, 0.8415], ["Sn", 0.7445, 0.9775, 0.0632], ["N", 0.964, 0.2124, 0.7082], ["Al", 0.1939, 0.7128, 0.6959], ["O", 0.7545, 0.6397, 0.1275], ["O", 0.7189, 0.0116, 0.7549], ["O", 0.5218, 0.6662, 0.0248], ["Al", 0.7547, 0.5608, 0.7695], ["Al", 0.839, 0.3945, 0.9523], ["Al", 0.5493, 0.1841, 0.3075], ["Sn", 0.8524, 0.6866, 0.9978], ["O", 0.4388, 0.1093, 0.4001], ["Sn", 0.8491, 0.4309, 0.193], ["Al", 0.4572, 0.9817, 0.4882], ["O", 0.8705, 0.6408, 0.8265], ["O", 0.6124, 0.735, 0.2557], ["O", 0.6886, 0.7763, 0.7074], ["O", 0.4503, 0.2248, 0.8826], ["N", 0.0052, 0.7794, 0.9643], ["O", 0.0312, 0.2566, 0.4291], ["O", 0.3675, 0.5153, 0.8182], ["N", 0.2268, 0.3538, 0.0278], ["O", 0.3725, 0.7397, 0.1928], ["N", 0.935, 0.5061, 0.0389], ["O", 0.2515, 0.8542, 0.7151], ["N", 0.1943, 0.6201, 0.339], ["O", 0.9197, 0.8725, 0.7707], ["Sn", 0.6474, 0.8177, 0.5342], ["Sn", 0.1439, 0.1857, 0.7434], ["N", 0.5074, 0.2335, 0.1519], ["Sn", 0.9454, 0.8554, 0.5444], ["Sn", 0.5366, 0.832, 0.9542], ["Sn", 0.5458, 0.0672, 0.7461], ["O", 0.6557, 0.1015, 0.9528], ["O", 0.2181, 0.1312, 0.4739], ["Sn", 0.0399, 0.6062, 0.4083], ["Sn", 0.3789, 0.2507, 0.5023], ["O", 0.2606, 0.3872, 0.4852], ["O", 0.6609, 0.2148, 0.737], ["O", 0.1887, 0.631, 0.0832], ["O", 0.7284, 0.3903, 0.0548], ["O", 0.7437, 0.3244, 0.2835], ["O", 0.5396, 0.9416, 0.6114], ["O", 0.541, 0.8901, 0.4021], ["O", 0.2128, 0.1952, 0.2657], ["O", 0.9066, 0.2625, 0.9453], ["Al", 0.0186, 0.8851, 0.2779], ["Al", 0.1623, 0.7329, 0.9721], ["O", 0.6757, 0.0989, 0.3149], ["N", 0.7277, 0.8271, 0.9446], ["Sn", 0.3228, 0.2678, 0.1544], ["N", 0.2965, 0.0849, 0.6988], ["Al", 0.9913, 0.735, 0.7962], ["O", 0.4883, 0.4382, 0.9854], ["Al", 0.9384, 0.1628, 0.0647], ["Al", 0.7812, 0.9918, 0.3588], ["Sn", 0.7903, 0.516, 0.4729], ["Al", 0.2253, 0.7085, 0.2173], ["N", 0.4804, 0.4164, 0.606], ["N", 0.8405, 0.8958, 0.2328], ["O", 0.0374, 0.7379, 0.6496], ["O", 0.2524, 0.6121, 0.6133], ["O", 0.7509, 0.6936, 0.4619], ["Al", 0.2721, 0.4817, 0.3519], ["Sn", 0.3423, 0.357, 0.8967], ["O", 0.8933, 0.098, 0.3681], ["Sn", 0.0145, 0.9519, 0.926], ["Al", 0.4848, 0.5757, 0.9064], ["O", 0.6116, 0.5846, 0.817]]}, "run_times": ["r²SCAN and HSE06 on the channel's crystal in our DFT code (8 atoms): 26 s on 16 vCPUs (Intel Xeon).", "melt, quench and vibrations of the glass with PET-MAD, 6 runs (121 atoms): 2,800 to 3,407 s each on 4 vCPUs (AMD EPYC).", "r²SCAN relaxation of the glass in our DFT code, 6 runs (121 atoms): 227 to 427 s each on 16 vCPUs (AMD EPYC).", "levels of the glass in our DFT code, once with HSE06 and twice with dielectric-dependent PBE0, 6 runs (121 atoms): 263 to 874 s each on 16 vCPUs (AMD EPYC, Intel Xeon).", "melt and quench of the insulator on the channel with PET-MAD, 10 runs (238 atoms): 907 to 1,417 s each on 16 vCPUs (AMD EPYC).", "r²SCAN relaxation of the stack in our DFT code, 10 runs (238 atoms): 168 to 496 s each on 16 vCPUs (AMD EPYC, Intel Xeon)."]}